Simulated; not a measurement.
{"formula": "Sr2AgGa3Sn4", "space_group": "P-4m2", "property": "Bader charges", "method": {"name": "r²SCAN, with Bader's analysis of the density", "program": "our DFT code", "known_error": "In our tests on over 100 crystals, our DFT code's and VASP's mean charges of an element differed by 0.01 e in the median, and by about 0.3 e at most, in perchlorates, where our DFT code's match a calculation with all the electrons."}, "notes": ["Sites are numbered by element in the order of the structure's list, and are given only where an element's atoms differ by 0.05 e or more.", "A Bader charge is not an oxidation state: in a salt it's usually smaller, and in an alloy it also counts how the atoms share the space.", "Our own script averages the atoms' charges, and gives any maximum of the density on a bond between two like atoms of a non-metal or metalloid to those atoms.", "Electrons between the atoms, as in an electride, count as an atom's unless the density has a maximum there.", "The values leave out spin–orbit coupling.", "The remaining notes are on the crystal's structure and ground state.", "r²SCAN puts grey tin, the reference for Sn, about 0.1 eV per atom too far below white tin, the metal (against the real difference in Mehl et al., arXiv:2010.07168). So a metal's formation energy can be about 0.1 eV too high for each Sn atom, as our fit to measured intermetallics also finds, with a wide scatter. That changes its energy above the hull only where elemental Sn is a competing phase."], "values": {"mean_charges_e": {"Sr": 1.43, "Ag": -0.54, "Ga": -0.26, "Sn": -0.39}, "charges_of_unlike_sites_e": {"Sn1": -0.33, "Sn2": -0.34, "Sn3": -0.44}, "mean_basin_volumes_Å3": {"Sr": 21.6, "Ag": 25.0, "Ga": 23.0, "Sn": 30.9}}, "structure": {"cell": {"a": 4.92, "c": 10.771}, "sites": [["Sr", "2g", 0, 0.5, 0.2362], ["Ag", "1a", 0, 0, 0], ["Ga", "1b", 0.5, 0.5, 0], ["Ga", "2g", 0, 0.5, 0.6259], ["Sn", "1c", 0.5, 0.5, 0.5], ["Sn", "1d", 0, 0, 0.5], ["Sn", "2g", 0, 0.5, 0.8719]], "relaxed_in": "r²SCAN", "starting_structure": "a calculated one from the Alexandria database"}, "ground_state": {"method": "r²SCAN", "program": "our DFT code", "energy_above_hull_meV_per_atom": 71, "magnetic_order": "none"}, "run_times": {"this_property": ["Our DFT code, r²SCAN single point with Bader charges (10 atoms, 384 k-points): 60 s on 4 vCPUs (Intel Xeon)."]}}